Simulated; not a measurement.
{"formula": "C12H10CrO3S", "space_group": "P2_1", "property": "orbital make-up of the electronic states", "method": {"name": "r²SCAN+rVV10, with Löwdin's projections of the states", "program": "our DFT code", "known_error": "In our tests on 61 crystals, our DFT code and VASP agreed within 0.05 eV on a centre and 1 point on a share nine times in ten, but another choice of orbitals often changes a share by 10 to 60% of itself, and typically moves a centre by 0.1 eV, or by 0.3 for an early metal's d and 0.7 for a metal's p."}, "notes": ["Our DFT code projects the states on free atoms' orbitals, made orthogonal by Löwdin's method, and our own script averages over energy, so counts and shares are approximate.", "A shell's centre is the mean energy of the middle 80% of its filled states, over all its element's atoms, and its marks are the means around their 10% and 90% points. Its count includes its share of the bonds, so a formally empty shell has one too.", "What a shell has below the lowest energy that is counted, as in the 2s bands of N, O and F, is left out, so its count can be short.", "Energies are from the valence-band top, and states are counted down to −12 eV. A shell may have gaps between its marks, so its centre is a mean and needn't be a level. Weight in a distant band can pull a mark far out, and the centre too.", "The shares of the highest filled and the lowest empty state are means over any states that are degenerate with them. Those within 0.3 eV can differ, since a flatter band nearby can outweigh that state.", "The rest of the states lies in shells that aren't named, such as most elements' outer s, or in no orbital, as between the atoms. Most metals' empty p shells aren't projected on, so their neighbours' counts and shares take in part of that weight.", "The remaining notes are on the crystal's structure and ground state.", "In a crystal of molecules, the gap in r²SCAN+rVV10 was typically 35 to 45% narrower than by G₀W₀ in our tests."], "values": {"filled_shells": {"Cr 3d": {"electrons_per_atom": 5.2, "centre_eV": -1.35, "lower_mark_eV": -5.8, "upper_mark_eV": -0.1}, "H 1s": {"electrons_per_atom": 0.7, "centre_eV": -5.95, "lower_mark_eV": -9.9, "upper_mark_eV": -3.4}, "C 2p": {"electrons_per_atom": 2.7, "centre_eV": -5.52, "lower_mark_eV": -9.2, "upper_mark_eV": -2.6}, "O 2p": {"electrons_per_atom": 4.5, "centre_eV": -5.99, "lower_mark_eV": -8.8, "upper_mark_eV": -2.8}, "S 3p": {"electrons_per_atom": 4.0, "centre_eV": -2.26, "lower_mark_eV": -6.0, "upper_mark_eV": -0.4}}, "shares_within_0.3_eV_of_the_valence_band_top_percent": {"Cr 3d": 56, "C 2p": 20, "O 2p": 18, "S 3p": 4, "H 1s": 1, "the rest": 2}, "shares_within_0.3_eV_of_the_conduction_band_bottom_percent": {"C 2p": 81, "O 2p": 5, "Cr 3d": 3, "H 1s": 3, "S 3p": 2, "the rest": 7}, "shares_of_the_highest_filled_state_percent": {"Cr 3d": 57, "C 2p": 23, "O 2p": 18, "the rest": 2}, "shares_of_the_lowest_empty_state_percent": {"C 2p": 83, "O 2p": 6, "Cr 3d": 2, "H 1s": 2, "the rest": 7}}, "structure": {"cell": {"a": 6.447, "b": 8.739, "c": 10.038, "beta": 92.66}, "sites": [["Cr", "2a", 0.0385, -0.0014, 0.2395], ["H", "2a", 0.08, 0.2644, 0.5131], ["H", "2a", 0.1888, 0.3504, 0.0991], ["H", "2a", 0.2247, 0.967, 0.5201], ["H", "2a", 0.3033, 0.7516, 0.3669], ["H", "2a", 0.3586, 0.0703, 0.0421], ["H", "2a", 0.3748, 0.8038, 0.1303], ["H", "2a", 0.3452, 0.3143, 0.5076], ["H", "2a", 0.4109, 0.8896, 0.7256], ["H", "2a", 0.4204, 0.8434, 0.8967], ["H", "2a", 0.4874, 0.5239, 0.1569], ["C", "2a", 0.0965, 0.5791, 0.9062], ["C", "2a", 0.1094, 0.3232, 0.7922], ["C", "2a", 0.1638, 0.5785, 0.6617], ["C", "2a", 0.2074, 0.2808, 0.4467], ["C", "2a", 0.2527, 0.1411, 0.3671], ["C", "2a", 0.26, 0.9895, 0.4174], ["C", "2a", 0.2804, 0.3357, 0.1924], ["C", "2a", 0.2903, 0.1704, 0.2328], ["C", "2a", 0.3057, 0.8687, 0.3314], ["C", "2a", 0.3369, 0.0482, 0.1467], ["C", "2a", 0.3465, 0.8982, 0.1964], ["C", "2a", 0.4972, 0.4027, 0.1811], ["O", "2a", 0.1848, 0.6321, 0.9987], ["O", "2a", 0.2077, 0.2144, 0.8152], ["O", "2a", 0.2841, 0.6383, 0.5966], ["S", "2a", 0.1359, 0.428, 0.324]], "relaxed_in": "r²SCAN+rVV10", "starting_structure": "a measured one from the Crystallography Open Database"}, "ground_state": {"method": "r²SCAN+rVV10", "program": "our DFT code", "energy_above_hull_meV_per_atom": 277, "magnetic_order": "none"}, "run_times": {"this_property": ["Our DFT code, r²SCAN+rVV10 single point with density of states (54 atoms, 36 k-points, 378-point k-mesh for the density of states): 2.2 min on 16 vCPUs (AMD EPYC)."]}}